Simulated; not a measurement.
{"what": "One Ar atom of 25 eV hits hydroxylated monoclinic HfO₂(001), with 7.6 bridging OH per nm², after adding 7.6 HCl per nm², along the normal, as an ion from a plasma would", "aimed_at": "a point 0.1 Å from the highest Hf atom", "series": "Other records change one of the energy, the projectile, the angle, the aim and the surface.", "method": "Born–Oppenheimer dynamics on r²SCAN forces from plane-wave PAW DFT in VASP, at a cutoff of 400 eV, with the PAW files H_GW, O_GW_new, Hf_sv_GW, Cl_h and Ar_GW, the Γ point, Gaussian smearing of 0.08 eV and no dipole correction. Our script moved the atoms by velocity Verlet, with a varying time step. The slab was relaxed in r²SCAN, to forces of 0.03 eV/Å, and starts at rest, with no thermal or zero-point motion. The Ar arrives as a neutral atom with 25 eV far from the surface, and stands for an ion that has been neutralised on its way in. The atoms at the slab's back are on weak springs, with friction and a mass of at least 16 daltons, so that they take up the shock as a deep solid would. Atoms over 4.1 Å to the side of the first contact have a weaker friction, which takes up what would have spread sideways, unless the projectile has touched them or they're off their sites. Spin-polarised states are tried as atoms come loose. They're also tried every 70 steps while a bond is broken. From 97 fs on, up to 32 more trials come every four steps while a recoil of B, C, N, O, S, Se, Mo or W that has been torn from its bonds has no moment, or has come back with a high spin (when a lower one is tried), and up to 20 of them every ten steps while a bond is broken and there's no spin. A torn recoil counts as loose. If a trial's state is lower, and the atom or group that gains the moment is loose, that gets the difference back as motion, having been pulled back by too high a state. Otherwise the difference is lost. Whatever comes clear of the slab is taken out of the cell, and its energy is corrected for the rest of its way by calculating it and the slab apart. The run ends 60 fs after the last atom had 1 eV or was on its way out, or at a limit of time or steps. It goes on for up to 510 fs after the hardest collision while a halogen, or a projectile heavier than He, is driven in and most of the energy is potential, since it may then rebound. If a bond has changed, an atom other than H is over 2 Å from its place, or the slab has gained or lost an atom, it's then relaxed with its back held, which is a sudden quench. In the energy's account and the table of steps, what can't get away counts as it was when taken out.", "surface": "The slab was cut from the bulk crystal, with 4 trilayers, of which the lowest is held. Water was split on it, at places that were sought with the learned potential PET-MAD and ranked in r²SCAN+rVV10. Its back has the same ending, which is held too. The modified layer is the lowest of 17,701 structures that a search on learned potentials tried, of which r²SCAN+rVV10 in our DFT code relaxed and ranked the best. It needn't be the form that a plasma leaves. The cell is Hf₃₂Cl₈O₇₂H₂₄, over 106 Å², and 13.8 Å thick. Here only 32 atoms count as its back, and the rest are free. Before the impact, as judged by distance, 4 of the cell's 8 Cl atoms are already bonded to the host, and these molecules or ions lie loose on it: 4 HCl.", "known_errors": "This is one trajectory, and no yield or mean. The first collision changes smoothly with the aim and the energy, but what leaves and what damage stays can change wholly with a shift of a few tenths of an Å, as a real surface's vibrations would bring. The surface is undamaged, where one under a plasma is soon disordered. The electrons stay in their ground state, so an ion's neutralisation energy and any heating of the electrons are left out. Along the part of its path that lies no more than 1 Å outside the slab, Lindhard and Scharff's formula puts the projectile's loss to them at 1.7 eV (7% of its energy), which is only a rough guide for so slow an atom, and ignores the slab's gap, which should lessen it. The usual cells' sizes and frictions were tested with the learned potential NEP89 and a ZBL repulsion, on 780 impacts of Ar at 25 to 75 eV on 13 surfaces, against cells of about 800 to 1,500 atoms, which for the amorphous ones were wider but no deeper. The projectile's fate was the same in 97%, and the energy that it kept differed by a mean 0.4% of the impact's. Where either cell lost an atom off its top, both lost as many in about 70%. The counts of broken bonds differed by 28% of their mean. This sort of impact hasn't been checked against measurements.", "doubts": ["Some of these results are doubtful; see the notes after them."], "depths": "Depths count down from the host's top, which is the highest atom of its own elements in the slab at rest, outside any loose molecule, and are negative above that. Bonds are judged by distance.", "first_atoms_near_the_line_of_flight_in_r²SCAN": [{"atom": "Cl", "depth_Å": -1.4, "off_the_line_by_Å": 0.82, "bonded_to": "1 Hf", "its_shortest_bond_Å": 2.38, "Bader_charge_e": -0.71}, {"atom": "Hf", "depth_Å": 0.95, "off_the_line_by_Å": 0.1, "bonded_to": "1 Cl and 6 O", "its_shortest_bond_Å": 2.06, "Bader_charge_e": 2.64}, {"atom": "O", "depth_Å": 0.01, "off_the_line_by_Å": 2.0, "bonded_to": "2 Hf and 1 H", "its_shortest_bond_Å": 0.98, "Bader_charge_e": -1.37}, {"atom": "O", "depth_Å": 1.67, "off_the_line_by_Å": 1.85, "bonded_to": "3 Hf", "its_shortest_bond_Å": 2.05, "Bader_charge_e": -1.29}], "outcome_in_r²SCAN": "The Ar is reflected, and keeps 1.42 eV (5.7% of its energy). Knocked off the top: HCl (loose before the impact) and HCl (loose before the impact). Knocked clear, but too slow to get away: Cl. Once relaxed, atoms of the slab that have moved by over 1 Å: 2 Cl and 4 H (the deepest began 0.2 Å beneath the host's top), of which 1 took a like atom's place (1 with no change of bonds, as when a group turns). The furthest move is 4.03 Å. Bonds between its remaining atoms that are broken: none. New ones: none.", "the_trajectory_in_r²SCAN": {"fs": 443, "steps": 400, "the_projectile's_greatest_depth_Å": -1.43, "its_closest_approaches_Å": {"Cl": 1.74, "H": 1.85, "Hf": 2.77, "O": 2.12}, "falls_to_a_lower_electronic_state": ["0.01 eV at 185 fs, of which 0.01 went back into motion"], "what_came_clear": [{"what": "Ar", "through": "the top", "clear_after_fs": 204, "kinetic_energy_far_away_eV": 1.42, "degrees_from_the_normal": 0, "turned_by_degrees": 180, "cost_of_the_rest_of_its_way_when_taken_out_eV": 0.07}, {"what": "HCl (loose before the impact)", "through": "the top", "clear_after_fs": 262, "from_depths_Å": [-2.9, -2.5], "kinetic_energy_far_away_eV": 1.08, "degrees_from_the_normal": 42, "cost_of_the_rest_of_its_way_when_taken_out_eV": 0.08, "kinetic_energy_of_spinning_and_vibrating_then_eV": 0.11}, {"what": "Cl", "through": "the top", "clear_after_fs": 262, "from_depths_Å": [-1.4], "lacks_along_the_normal_to_get_away_eV": 0.2, "kinetic_energy_sideways_eV": 0.1, "cost_of_the_rest_of_its_way_when_taken_out_eV": 1.57}, {"what": "HCl (loose before the impact)", "through": "the top", "clear_after_fs": 418, "from_depths_Å": [-2.3, -2.9], "kinetic_energy_far_away_eV": 0.04, "degrees_from_the_normal": 27, "cost_of_the_rest_of_its_way_when_taken_out_eV": 0.01, "kinetic_energy_of_spinning_and_vibrating_then_eV": 0.09}], "greatest_kinetic_energy_of_one_of_the_slab's_atoms_eV": {"O": {"in_the_trajectory": 1.99, "from_a_head-on_collision_of_two_free_atoms": 20.42}, "Hf": {"in_the_trajectory": 1.66, "from_a_head-on_collision_of_two_free_atoms": 14.94}, "H": {"in_the_trajectory": 0.46, "from_a_head-on_collision_of_two_free_atoms": 2.4}, "Cl": {"in_the_trajectory": 13.26, "from_a_head-on_collision_of_two_free_atoms": 24.91}}, "where_the_energy_is_at_the_end_eV": {"the_motion_of_all_that_left": 4.22, "the_motion_of_all_that_stayed": 5.06, "potential_energy": 9.27, "taken_up_by_friction": 7.85, "lost_in_changes_of_electronic_state": 0.0, "lost_by_the_total's_error": -1.39}, "some_steps": {"columns": ["fs", "the projectile's depth, Å", "its kinetic energy, eV", "its nearest atom, Å", "the slab's kinetic energy, eV", "the potential energy, eV"], "rows": [[1.2, -5.16, 25.02, "Cl 3.73", 0.0, -0.02], [7.1, -4.51, 24.95, "Cl 3.21", 0.0, 0.06], [13.0, -3.86, 24.28, "Cl 2.59", 0.01, 0.72], [19.0, -3.23, 20.5, "Cl 2.04", 0.25, 4.24], [25.4, -2.68, 11.11, "Cl 1.74", 3.85, 10.09], [26.8, -2.58, 9.37, "Cl 1.75", 5.6, 10.08], [38.8, -2.06, 5.69, "H 2.13", 13.55, 5.76], [52.3, -1.68, 2.67, "H 1.88", 9.66, 12.68], [92.8, -1.5, 0.2, "H 2.43", 12.27, 12.33], [133.8, -2.07, 0.82, "H 2.52", 12.13, 11.4], [159.8, -2.68, 1.42, "H 2.51", 10.55, 11.94], [182.8, -3.29, 1.52, "H 2.55", 10.23, 11.71], [223.7, null, null, null, 10.14, 11.0], [426.5, null, null, null, 4.97, 9.62]]}}, "the_hardest_collision": {"about": "The step with the greatest force on the projectile, before anything had left. Its potential energy counts from the slab at rest and the projectile far away, and is a single point in each method on r²SCAN's structures.", "fs": 25.4, "depth_Å": -2.68, "nearest_atom": "Cl", "distance_Å": 1.74, "r²SCAN_force_eV_per_Å": 25.7, "the_projectile's_kinetic_energy_eV": 11.11, "potential_energy_eV": {"r²SCAN": 10.09, "r²SCAN+rVV10": 9.94, "PBEsol": 9.36, "RPBE": 10.3}, "the_methods'_spread": "0.94 eV, which is 4% of the impact's energy"}, "afterwards": {"about": "The slab was relaxed in r²SCAN to forces of 0.04 eV/Å, which can leave a few tenths of an eV of strain. The lasting energy is that of this slab, and of each atom or group that was taken out, relaxed and at rest, over the untouched slab's and the free projectile's. The other methods' are single points on r²SCAN's structures.", "lasting_energy_eV (negative is downhill)": {"r²SCAN+rVV10": 6.6, "PBEsol": 6.24, "RPBE": 4.58}, "methods_on_its_sign": "they agree", "starting_places_with_no_like_atom_within_1_Å": "5 Cl and 5 H", "net_moment_before_and_after_μB": [0.0, 1.0], "the_furthest_moves_of_over_1_Å": ["H from 1.78 -3.21 2.35 to 4.17 0.03 2.49", "H from 4.62 1.72 2.65 to 1.88 1.49 2.71", "Cl from 3.66 2.54 3.04 to 1.21 2.59 2.53", "Cl from 2.76 -2.51 2.88 to 3.11 -0.36 3.17", "H from 2.24 -0.46 -0.24 to 1.34 -1.65 0.56", "H from 3.25 1.09 0.87 to 2.61 0.25 0.08"]}, "starting_structure": {"about": "36 atoms at and beneath the first contact, relaxed in r²SCAN. All places are in Cartesian Å, with x and y from the aim, and z from the host's top. The line of flight crosses x = y = 0 at z = -0.95.", "cell": [[10.179, 0.0, 0.0], [0.0, 10.368, 0.0], [0.0, 0.0, 27.8]], "r²SCAN_gap_on_these_k-points_eV": 4.33, "atoms": ["Cl -2.24 -1.99 2.94", "H -3.17 -1.20 2.46", "H 1.78 -3.21 2.35", "Cl 0.58 0.58 1.40", "H -1.09 -1.78 0.97", "H -1.12 3.41 0.97", "H 3.97 -1.83 0.96", "H 3.25 1.09 0.87", "H -1.67 1.10 0.84", "H -1.70 -4.08 0.84", "O -0.99 -1.74 -0.01", "O -0.99 3.45 0.00", "O 4.10 -1.75 0.00", "O 3.31 0.93 -0.09", "O -1.82 0.93 -0.11", "O -1.80 -4.25 -0.12", "H 2.24 -0.46 -0.24", "H -2.83 -0.40 -0.30", "O 1.69 4.12 -0.79", "O 1.69 -1.07 -0.80", "O -3.40 -1.05 -0.80", "Hf -0.09 -0.03 -0.95", "Hf -2.25 2.53 -1.44", "Hf 2.84 2.53 -1.44", "Hf -2.24 -2.65 -1.45", "Hf 2.84 -2.67 -1.45", "O -4.02 1.50 -1.64", "O 1.08 -3.69 -1.66", "O 1.09 1.50 -1.67", "O -0.66 -1.48 -2.43", "O -0.66 3.71 -2.43", "O -1.20 1.01 -2.61", "O 2.11 -2.00 -3.35", "Hf 0.39 2.12 -3.60", "Hf -1.79 -0.49 -4.05", "O 1.58 0.63 -4.34"]}, "notes_on_the_results": {"doubts": ["The total energy rose by up to 1.39 eV (6% of the impact's energy).", "The run reached its limit of steps at 443 fs, so more might yet have happened.", "The Cl that was too slow to get away was taken out all the same, so the slab afterwards lacks it."]}, "run_times": ["r²SCAN relaxation in VASP (136 atoms): 2,280 s on 32 vCPUs (AMD EPYC).", "single points of a free atom or molecule in VASP, in several spin states (r²SCAN), 4 runs (1 to 2 atoms): 28 to 100 s each on 16 vCPUs (AMD EPYC, Intel Xeon).", "a leg of a r²SCAN trajectory in VASP, 11 runs (137 atoms): 3,302 to 9,935 s each on 32 vCPUs (AMD EPYC, Intel Xeon).", "single points in VASP (r²SCAN, r²SCAN+rVV10, PBEsol, RPBE), 3 runs (131 to 137 atoms): 348 to 660 s each on 32 vCPUs (AMD EPYC, Intel Xeon).", "single points of a free atom or molecule in VASP, in several spin states (r²SCAN, r²SCAN+rVV10, PBEsol, RPBE), 4 runs (1 to 2 atoms): 54 to 116 s each on 16 vCPUs (AMD EPYC).", "r²SCAN relaxation in VASP, after an impact (131 atoms): 3,484 s on 32 vCPUs (AMD EPYC).", "r²SCAN relaxation in VASP, after an impact, 2 runs (2 atoms): 22 to 44 s each on 4 vCPUs (Intel Xeon).", "r²SCAN single point in VASP, with Bader's charges by critic2 (136 atoms): 576 s on 32 vCPUs (AMD EPYC)."]}